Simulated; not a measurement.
{"formula": "K2NpI4Cl2", "space_group": "C2/m", "property": "altermagnetism and spin splitting", "method": {"name": "r²SCAN+U (U = 1 eV on Np)", "program": "dft", "known_error": "Its classing of a given order agreed with a second analysis for all 137 antiferromagnets in our tests, so it is as sure as the calculated order and structure."}, "notes": ["These values belong to the calculated collinear order, which may well not be the real one, and another order would have others.", "In the calculated order, spins are opposed in half of the Np–Np pairs at 7.86 Å and in half at 7.96 Å. The real crystal's pattern can be another.", "The values leave out spin–orbit coupling.", "The remaining notes are on the crystal's structure and ground state.", "The moments on neptunium are the spins alone, without the orbital moment, which opposes the spin and is usually as large or larger. The real moments on neptunium, and their order, may be quite different, or they may vanish.", "r²SCAN+U can choose the wrong magnetic order, or give one to a crystal that really has none."], "structure": {"cell": {"a": 13.295, "b": 8.372, "c": 8.226, "beta": 127.1}, "sites": [["K", "4i", 0.2468, 0, 0.7726], ["Np", "2a", 0, 0, 0], ["I", "8j", 0.0449, 0.2538, 0.2967], ["Cl", "4i", 0.2363, 0, 0.1505]], "relaxed_in": "r²SCAN+U (U = 1 eV on Np)", "starting_structure": "a calculated one from the Alexandria database"}, "values": {"is_altermagnet": false, "largest_spin_moment_within_a_sphere_μB": 2.95}, "ground_state": {"method": "r²SCAN+U", "program": "dft", "energy_above_hull_meV_per_atom": 52, "magnetic_order": "antiferromagnetic"}, "notes_on_the_results": {"notes": ["It isn't an altermagnet, since a translation takes one spin's atoms to the other's, which makes the two spins' bands the same at every k-point. None of the orders that were searched is one.", "The remaining notes are on the crystal's structure and ground state.", "The spins lie 7.9 Å or more apart and hardly couple, so they would be paramagnetic at all but the lowest temperatures."]}}